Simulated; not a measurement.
{"formula": "ZrSiS", "space_group": "P4/nmm", "property": "the bulk modulus, at the volume where the RPA's energy is least", "method": {"name": "the RPA on the bulk modulus, starting from the crystal as relaxed in r²SCAN", "program": "VASP 6.6.1; our DFT code", "by_quantity": ["bulk modulus: RPA"], "in_general": "Exact exchange plus correlation in the random-phase approximation (RPA), on r²SCAN's orbitals (usually PBEsol's with Na), at five volumes, without vibrations. The ground state's method gives the curve's shape. Against measurements listed by Goldzak et al. (2022) and Levämäki et al. (2014), it missed on average by 2% for seven simple insulators, 4% for ten nonmagnetic transition metals and 7% for five soft metals. r²SCAN missed by 3, 8 and 6%. VASP gives the exchange and correlation energies, or our DFT code for a soft metal, and the other repeats them only in a separate check. Our own scripts choose the cells, combine and extrapolate the runs, and fit the curve.", "caveats": ["The error is judged from the energies' scatter and their changes with the settings, and from the error of the volume, on which a modulus depends steeply. It leaves out the RPA's own error."]}, "notes": ["VASP calculated the energy by the RPA, with exact exchange, on r²SCAN's orbitals, at 14.00, 15.47, 17.10, 18.90 and 20.89 Å³ per atom. The cell's shape changes as it does under a slight pressure in r²SCAN. At each volume, r²SCAN relaxed the atoms.", "The exact exchange has a correction for the frozen outer core of Si, from separate runs with and without those shells in the valence.", "The error is judged from the energies' scatter and their changes with the settings, and from the error of the volume, on which a modulus depends steeply. It leaves out the RPA's own error. The calculations went as far as 72 k-points, with reduced cutoffs on the finest mesh."], "structure": {"origin_choice": 2, "cell": {"a": 3.549, "c": 8.145}, "sites": [["Zr", "2c", 0.25, 0.25, 0.2684], ["Si", "2a", 0.75, 0.25, 0], ["S", "2c", 0.25, 0.25, 0.6228]], "relaxed_in": "r²SCAN", "starting_structure": "a measured one from the Crystallography Open Database"}, "values": {"bulk_modulus_by_the_RPA_in_GPa": 141}, "notes_on_the_results": {"notes": ["Bulk modulus by the RPA: 141 ± 13 GPa, at zero pressure and without vibrations. That is at 16.84 Å³ per atom, where its energy is least.", "From the same cells r²SCAN gives 130 GPa, at its own 17.10 Å³ per atom, and 142 at the RPA's volume. The two methods' own moduli differ by no more than the error, so this doesn't settle which is the larger.", "At those volumes the RPA's energy lies 303, 55, 0, 85 and 243 meV per atom above the lowest of them, and r²SCAN's figures are 344, 79, 0, 60 and 197.", "r²SCAN's curve is scaled and tilted to fit the RPA's energies, which scatter about it by 2.0 meV per atom. The symmetry is kept, so nothing here tests whether the crystal is stable."], "on_the_method": {"uncertainty_of_the_calculation": {"bulk modulus": "13 GPa"}}}, "run_times": {"this_calculation": ["Our DFT code, r²SCAN relaxation in a fixed cell, 5 runs (6 atoms, 800 k-points): from 5 s (3 steps) to 23 s (5 steps) on 16 vCPUs, summing to 58 s.", "Our DFT code, r²SCAN relaxation in a fixed cell, 2 runs (6 atoms, 800 k-points, 5 steps): 40 to 41 s each on 4 vCPUs (Intel Xeon)."]}}